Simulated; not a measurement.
{"formula": "Li3Zn2SbO6", "space_group": "C2/m", "property": "point defect", "of": {"defect": "Co on Zn's site"}, "method": {"name": "HSE06 supercell at one k-point, with the atoms held where r²SCAN left them after a search in PBEsol, and corrected for its size", "program": "VASP 6.6.1, with our DFT code for the band gap and the permittivities, and pydefect 0.10.1 for the correction", "known_error": "Twelve levels of V to Ni in five semiconductors, none an oxide or halide, lay 0.2 eV too near the valence band on average and up to 0.75."}, "notes": ["Charges from +3 to −1 were calculated, in a supercell of 96 atoms whose images lie 10.4 Å apart. There, at one mean-value k-point, away from Γ, VASP relaxed 25 defect structures with PBEsol, and then, with r²SCAN, the best at each charge that the defect held. A relaxation stops, often at its first step in the second functional, once it is predicted to gain under 4 meV more in the first or 8 meV in the second, and that gain is counted. One that runs out of steps may have up to 50 meV left. The size correction (after Kumagai and Oba) uses a static permittivity of 14 to 25 by axis.", "Only the nearest neighbours are listed, so longer bonds may be left out.", "The remaining notes are on the crystal's structure and ground state.", "The gap in r²SCAN is typically 20 to 30% too narrow, by our tests."], "caution": "Some of these results are doubtful; see the notes after them.", "structure": {"cell": {"a": 5.246, "b": 9.035, "c": 5.181, "beta": 110.21}, "sites": [["Li", "2a", 0, 0, 0], ["Li", "4g", 0, 0.329, 0], ["Zn", "4h", 0, 0.1664, 0.5], ["Sb", "2d", 0, 0.5, 0.5], ["O", "4i", 0.263, 0, 0.7284], ["O", "8j", 0.235, 0.3425, 0.7356]], "relaxed_in": "r²SCAN", "starting_structure": "a calculated one from the Materials Project"}, "values": {"host_band_gap_eV": 4.55, "stable_charges": [2, 1, 0], "transition_levels": [{"charges": "+2/+1", "above_valence_band_eV": 0.26, "below_conduction_band_eV": 4.29}, {"charges": "+1/0", "above_valence_band_eV": 1.69, "below_conduction_band_eV": 2.85}]}, "ground_state": {"method": "r²SCAN", "program": "our DFT code", "energy_above_hull_meV_per_atom": 13, "magnetic_order": "none"}, "notes_on_the_results": {"notes": ["VASP then ran HSE06 on four of the defect's structures and on the perfect cell, with the atoms held. Those are the states that were stable in r²SCAN or might become so, with any other spin that lay lowest in PBEsol but that neither of the two could hold, and the hybrid hasn't tested any other charge. The valence-band top is the perfect cell's highest level, moved by r²SCAN's step from its k-point to the true top, and the gap of 4.5 eV is HSE06's by our DFT code. These values leave out spin–orbit coupling, which hardly changes the ground state's gap.", "As the Fermi level rises through the gap, the defect's charge goes from +2 to +1, then 0. (+2/+1) lies 0.26 eV above the valence-band top and 4.29 eV below the conduction-band bottom. (+1/0) lies 1.69 eV above the valence-band top and 2.85 eV below the conduction-band bottom. No negative state was found to be stable in the gap (though the crossing (0/−1) lies only 0.27 eV inside the conduction band).", "Counting from the valence-band top, the study from r²SCAN's energies, in the same gap, has (+2/+1) at 0.84 eV; (+1/0) at 2.44 eV; (0/−1) at 4.47 eV.", "At a charge of +1, it has 6 O at 1.96 Å, where Zn had 6 O at 2.11 to 2.14 Å. At a charge of 0, with three unpaired electrons and 92% of the atoms' spin on one Co, it has 6 O at 2.10 to 2.14 Å, where Zn had 6 O at 2.11 to 2.14 Å. At a charge of +2, with one unpaired electron and 84% of the atoms' spin on one Co, it has 6 O at 1.87 to 1.94 Å, where Zn had 6 O at 2.11 to 2.14 Å.", "At a charge of −1 at least one starting structure didn't settle, or rearranged the whole cell, and is left out. Where Co has a partly filled d or f shell, its levels are less sure, since its structures and spins come from semilocal functionals, and a hybrid too can misplace such a shell. That near the valence-band top, and at so high a charge, (+2/+1) may not lie in the gap at all, given the error of the correction for the cell's size.", "HSE06 often makes so wide a gap too narrow, by a few tenths of an eV or, in the widest, by over 2 eV, so levels may lie further from one edge or both than is given, and one just inside the true gap may be missed."]}, "run_times": {"this_property": ["Our DFT code, r²SCAN single point (12 atoms, 100 k-points): 9 s on 4 vCPUs (AMD EPYC).", "Our DFT code, HSE06 single point with band energies (12 atoms, 40 k-points, bands at 2 k-points): 23 s on 16 vCPUs (AMD EPYC).", "Our DFT code, r²SCAN single point with band energies (12 atoms, 180 k-points, bands at 4 k-points): 12 s on 4 vCPUs (AMD EPYC).", "Our DFT code, r²SCAN DFPT Γ-point phonons, permittivity and Born charges with their ground state (12 atoms, 100 k-points, further k-points of its own for the field's response): 21 s on 16 vCPUs (AMD EPYC).", "pydefect, finite-size charge corrections, 29 runs: 2 to 4 s each on 4 vCPUs, summing to 76 s.", "Its runs, timed or not, include those on the perfect crystal, and the semilocal search for the defect's structures."]}}